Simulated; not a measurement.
{"formula": "BiN2F3", "space_group": "P2_1/m", "property": "dielectric response", "method": {"name": "r²SCAN perturbation theory for the field, and r²SCAN+rVV10 finite displacements for the vibrations, at 0 K", "program": "dft", "known_error": "In our tests of r²SCAN on salts of Pb or Bi, without spin–orbit coupling, the static permittivity was typically 17% from the measured one and up to 68% (12 crystals), and no electronic permittivity under 10 was compared with a measurement."}, "notes": ["The indices and the reflectance, at normal incidence, hold well below the gap and above the vibrations, and the polarisability is by Clausius and Mossotti's relation. A single permittivity is a mean over directions, and the single index and the reflectance follow from the mean electronic permittivity. The principal indices are listed lowest first, and the birefringence is their spread.", "Tensors have x along a and y in the plane of a and b, and a Born tensor is that of the atom at its site's listed position, with a row for each direction of the field. An element's sites are numbered in the structure's order.", "The listed frequencies are harmonic, at Γ and transverse, with each degenerate set given once. Stability away from Γ wasn't calculated.", "The remaining notes are on the crystal's structure and ground state.", "Without spin–orbit coupling, the gap in r²SCAN+rVV10 of a compound of Pb, Bi or Po can be far wider than the real one, as it is in PbTe and Bi₂Te₃.", "With spin–orbit coupling a gap in r²SCAN+rVV10 is usually too narrow, so it needn't be nearer the real one than the gap without."], "caution": "Some of these results are doubtful; see the notes after them.", "values": {"static_permittivity": 9.17, "electronic_permittivity": 2.39, "ionic_permittivity": 6.78, "refractive_index": 1.55, "principal_refractive_indices": [1.446, 1.572, 1.613], "birefringence": 0.167, "reflectance_below_the_gap": 0.046, "electronic_polarisability_Å3_per_formula_unit": 7.92, "static_permittivity_tensor": [[8.99, 0, 0.43], [0, 15.8, 0], [0.43, 0, 2.72]], "electronic_permittivity_tensor": [[2.59, 0, 0.07], [0, 2.47, 0], [0.07, 0, 2.1]], "born_charges_e": [{"site": "Bi", "mean": 3.99, "tensor": [[4.59, 0, 0.17], [0, 4.8, 0], [0.15, 0, 2.59]]}, {"site": "N1", "mean": -0.02, "tensor": [[0, 0, -0.12], [0, 0.05, 0], [-0.1, 0, -0.1]]}, {"site": "N2", "mean": -0.01, "tensor": [[-0.05, 0, 0.07], [0, 0.01, 0], [0.04, 0, 0.01]]}, {"site": "F1", "mean": -1.47, "tensor": [[-3.29, 0, 0.04], [0, -0.6, 0], [0, 0, -0.52]]}, {"site": "F2", "mean": -1.25, "tensor": [[-0.63, 0.13, -0.08], [0.35, -2.13, -0.56], [-0.05, -0.25, -0.99]]}], "infrared_active_frequencies_cm-1": [32, 70, 78, 86, 105, 128, 141, 165, 199, 202, 286, 308, 355, 489, 2405], "permittivity_that_each_adds": [0.46, 0.05, 0.49, 0.01, 0.0, 0.04, 3.15, 1.1, 0.05, 0.06, 0.67, 0.36, 0.27, 0.06, 0.0], "other_optical_frequencies_cm-1": [42, 55, 61, 77, 85, 100, 105, 117, 130, 134, 196, 204, 249, 288, 311, 404, 433, 2405], "highest_polar_longitudinal_frequency_cm-1": 2405}, "structure": {"cell": {"a": 4.421, "b": 7.145, "c": 6.659, "beta": 86.03}, "sites": [["Bi", "2e", -0.0869, 0.25, 0.0629], ["N", "2e", 0.257, 0.25, 0.4631], ["N", "2e", 0.4801, 0.25, 0.5246], ["F", "2e", 0.399, 0.25, -0.0042], ["F", "4f", -0.0654, 0.0556, 0.8206]], "relaxed_in": "r²SCAN+rVV10", "starting_structure": "a calculated one from the Alexandria database"}, "ground_state": {"method": "r²SCAN+rVV10", "program": "dft", "energy_above_hull_meV_per_atom": 102, "magnetic_order": "none"}, "notes_on_the_results": {"notes": ["Light that passes straight through the layers has indices of 1.572 and 1.609, which differ by 0.037.", "For a field straight across the layers the static permittivity is 2.72. Of the 6.78 that the ions add to the mean permittivity, 3.15 comes from the vibration at 141 cm⁻¹ (kinetic energy 88% F and 10% Bi), 1.10 from that at 165 cm⁻¹ (85% F and 15% Bi) and 0.67 from that at 286 cm⁻¹ (93% F). The lowest vibration that adds 0.1 or more is at 32 cm⁻¹ (92% N), and adds 0.46. The polar vibrations' mean frequency, weighted by what each adds and taken over inverse squares, is 94 cm⁻¹.", "The lowest optical vibration's kinetic energy is 92% N, and the highest one's 100% N.", "The lowest vibration at Γ, at 32 cm⁻¹, is too near zero to tell whether the crystal would distort.", "The structure's symmetry forbids piezoelectricity.", "The remaining notes are on the crystal's structure and ground state.", "The crystal's relaxation moved far from the starting structure."]}, "run_times": {"this_property": ["r²SCAN+rVV10 finite-difference Γ-point phonons with their ground state (12 atoms, 48 k-points): 29 s on 16 vCPUs (AMD EPYC).", "r²SCAN DFPT permittivity and Born charges with their ground state (12 atoms, 48 k-points, further k-points of its own for the field's response): 11 s on 16 vCPUs (AMD EPYC).", "Together these used 11 vCPU-minutes."]}}